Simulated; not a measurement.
{"formula": "C6H7NO2S", "space_group": "Pc", "property": "point defect", "of": {"defect": "C vacancy", "site": ["C", "2a", 0.1783, 0.4634, 0.9124]}, "method": {"name": "r²SCAN+rVV10 supercell at one k-point, searched from several starting structures in PBEsol, corrected for its size, and set against HSE06's band edges", "program": "VASP 6.6.1, with our DFT code for the band edges and the permittivity, and pydefect 0.10.1 for the correction"}, "notes": ["Only the nearest neighbours are listed, so longer bonds may be left out.", "The remaining notes are on the crystal's structure and ground state.", "In a crystal of molecules, the gap in r²SCAN+rVV10 was typically 35 to 45% narrower than by G₀W₀ in our tests."], "caution": "Some of these results are doubtful; see the notes after them.", "values": {"stable_charges": null, "transition_levels": null, "formation_energy_with_fermi_level_at_valence_band_top_eV": null, "formation_energy_with_fermi_level_in_mid_gap_eV": null}, "structure": {"cell": {"a": 8.065, "b": 4.902, "c": 8.644, "beta": 108.08}, "sites": [["C", "2a", 0, 0.0329, 0], ["C", "2a", 0.0053, 0.4161, 0.8229], ["C", "2a", 0.1729, 0.0831, 0.0884], ["C", "2a", 0.1783, 0.4634, 0.9124], ["C", "2a", 0.2614, 0.2991, 0.0449], ["C", "2a", 0.918, 0.2006, 0.8684], ["H", "2a", 0.2486, 0.3701, 0.379], ["H", "2a", 0.2391, 0.0484, 0.6898], ["H", "2a", 0.3959, 0.3391, 0.1143], ["H", "2a", 0.5999, 0.4838, 0.8774], ["H", "2a", 0.5978, 0.1863, 0.974], ["H", "2a", 0.9294, 0.1362, 0.5303], ["H", "2a", 0.9385, 0.4559, 0.2203], ["O", "2a", 0.6532, 0.275, 0.607], ["O", "2a", 0.6674, 0.152, 0.2632], ["N", "2a", 0.5797, 0.2784, 0.8643], ["S", "2a", 0.6962, 0.1388, 0.7622]], "relaxed_in": "r²SCAN+rVV10", "starting_structure": "a measured one from the Crystallography Open Database"}, "ground_state": {"method": "r²SCAN+rVV10", "program": "our DFT code", "energy_above_hull_meV_per_atom": 222, "magnetic_order": "none"}, "notes_on_the_results": {"notes": ["Charges from +2 to −2 were calculated, in a supercell of 68 atoms whose images lie 9.4 Å apart. There, at one mean-value k-point, away from Γ, VASP relaxed eleven defect structures with PBEsol, and then, with r²SCAN+rVV10, the best at each charge that the defect held. A relaxation stops, often at its first step in the second functional, once it is predicted to gain under 4 meV more in the first or 8 meV in the second, and that gain is counted. One that runs out of steps may have up to 50 meV left. The size correction (after Kumagai and Oba) uses a static permittivity of 3.2 to 4.6 by axis. Of two sites it is on the one that is lowest at a charge of 0, by 0.10 eV in PBEsol. Its other charges were started only there, and on another site its levels may differ. Of the six sites that C has, only three were calculated.", "The band edges are HSE06's, by our DFT code, 4.9 eV apart. Aligned by the mean electrostatic potential, HSE06's valence-band top lies 0.37 eV below r²SCAN+rVV10's, and its conduction-band bottom 0.38 eV above r²SCAN+rVV10's, whose gap is 4.18 eV with the supercell's settings. Unless it is said below, a deep level stays put while those edges move, so its depth changes by that edge's shift.", "The defect's levels aren't settled, since at a charge of +2 a run didn't finish or didn't settle, and at a charge of −2 the whole cell rearranged. Started from the same rearrangement, the perfect supercell gains nothing that matters in PBEsol, so the rearrangement is the defect's own, and reaches too far for this cell.", "The study goes on without counting those runs of the defect, so none of the numbers below is settled. That leaves no calculated state at a charge of −2, though one there may be stable. It may lie far lower, so any formation energy below may be far too high, and any charge beyond those that were calculated is a guess. As the Fermi level rises through the gap, the defect's charge goes from +1 to 0, then −1. (+1/0) lies 0.16 eV above the valence-band top and 4.76 eV below the conduction-band bottom. (0/−1) lies 4.64 eV above the valence-band top and 0.29 eV below the conduction-band bottom.", "At a charge of 0, one H atom nearby moves 2.2 Å, into the empty site, and then has 1 C at 1.10 Å, while one other H atom moves 1.6 Å towards the site, and 3 atoms have between them formed 1 C–H bond of 1.10 Å and 1 C–C bond of 1.50 Å. At a charge of −1, with one unpaired electron and 52% of the atoms' spin on two C, one H atom nearby moves 2.2 Å, into the empty site, and then has 1 C at 1.10 Å, while one other H atom moves 1.6 Å towards the site, and 3 atoms have between them formed 1 C–H bond of 1.10 Å and 1 C–C bond of 1.50 Å. At a charge of +1, with one unpaired electron and 72% of the atoms' spin on two C and one N, one H atom nearby moves 2.1 Å, into the empty site, and then has 1 C at 1.10 Å, while 2 other H atoms move 1.3 to 1.8 Å, and 3 atoms have between them formed 1 C–H bond of 1.10 Å and 1 C–C bond of 1.49 Å.", "Formation energy, not settled: 0.70 eV with the Fermi level in mid-gap (0.53 eV at the valence-band top and 0.41 eV at the conduction-band bottom), with a chemical potential, counted from the element at 0 K, of 0.00 eV for C, in equilibrium with elemental C, solid H₂O from the Materials Project and solid (NH₄)₂CO₃·H₂O from OQMD. By these energies the crystal can't form from H₂, N₂ and O₂ at 1000 K and 1 bar (−0.71 eV for H, −1.03 eV for N and −1.10 eV for O), so, of the growths that its competing phases allow, the one that needs the least of those gases is taken, whether or not it is the best. These energies put the crystal 222 meV per atom above its competing phases of other formulas, so it is taken as level with them, which narrows the chemical potentials' range or fixes them.", "At a charge of −1 the defect can capture a hole from the valence-band top, which frees 4.64 eV. Its luminescence isn't settled, since its levels aren't, so these numbers are only for information. The atoms then move, by 2.4 amu^½ Å in mass-weighted distance, and give 0.57 eV to phonons, so the emission peaks at 4.06 eV. Of that relaxation, 0.21 eV is the correction for the cell's size, mostly for the ions' polarisation beyond it. The motion and its forces are only those within the cell. By the forces that set off that motion, the phonons' mean energy is 114 meV, and so the Huang–Rhys factor is 5.1. That makes the band 0.60 eV wide at half its height in the cold, and 0.61 eV at 300 K. The two states' parabolas cross 7.2 eV up, which is the classical barrier to capture without light. Any error in HSE06's gap passes into these energies.", "At a charge of +2 and −2 at least one starting structure didn't settle, or rearranged the whole cell, and is left out. It didn't settle on every site, so a lower one may have been missed. (+1/0) lies inside r²SCAN+rVV10's own valence band, and is in the gap only if it really stays put while that edge moves to HSE06's.", "These further numbers aren't settled. A state at a charge of −2 isn't counted, since the whole cell rearranged. If it is counted, then by r²SCAN+rVV10's own states, at +2, +1, 0, −1 and −2, (0/−2) lies 0.36 eV below the conduction-band bottom.", "The remaining notes are on the crystal's structure and ground state.", "The crystal's relaxation moved far from the starting structure.", "Its volume ends 8% smaller and its cell's b ends 11% shorter than in the measured structure from which it began. The calculation leaves out thermal and zero-point expansion.", "Another structure of this formula, a measured one (COD 2018597) in space group P2_1/c, made of separate C₆H₇O₂NS molecules whose atoms are bonded differently, lies 58 meV per atom below the crystal."], "on_the_method": {"known_error": "This sort of defect wasn't checked systematically, but donors' levels deeper than 0.1 eV were 0.4 eV from measured ones on average, and anion vacancies' 0.6 eV; formation energies were 0.5 eV off for Schottky and Frenkel pairs, nearly all in halides, and a like calculation of neutral oxygen vacancies was 0.8 eV off."}}, "run_times": {"this_property": ["Our DFT code, r²SCAN single point (34 atoms, 32 k-points): 18 s on 4 vCPUs (Intel Xeon).", "Our DFT code, r²SCAN single point (34 atoms, 120 k-points): 14 s on 16 vCPUs (Intel Xeon).", "Our DFT code, r²SCAN single point with band energies, 4 runs (34 atoms): from 10 s (54 k-points, bands at 4 k-points) to 28 s (32 k-points, bands at 90 k-points) on 16 vCPUs (Intel Xeon), summing to 68 s.", "Our DFT code, HSE06 single point with band energies (34 atoms, 16 k-points, bands at 3 k-points): 93 s on 16 vCPUs (Intel Xeon).", "Our DFT code, r²SCAN DFPT Γ-point phonons, permittivity and Born charges with their ground state (34 atoms, 32 k-points, further k-points of its own for the field's response): 2.0 min on 16 vCPUs (Intel Xeon).", "pydefect, finite-size charge corrections, 14 runs: 2 to 3 s each on 4 vCPUs, summing to 29 s.", "Its runs, timed or not, include those on the perfect crystal, and any on an element, but not those behind its hull of competing phases."]}}